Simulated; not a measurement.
{"formula": "Ca3Al3NbSi2O14", "space_group": "P321", "property": "point defect", "of": {"defect": "B on Si's site"}, "method": {"name": "r²SCAN supercell at one k-point, searched from several starting structures in PBEsol, corrected for its size, and set against HSE06's band edges", "program": "VASP 6.6.1, with our DFT code for the band edges and the permittivity, our DFT code for the search for higher spins, and pydefect 0.10.1 for the correction", "known_error": "Twenty-four acceptors' levels were 0.26 eV from measured ones on average, and mostly too deep; formation energies were 0.5 eV off for Schottky and Frenkel pairs, nearly all in halides, and a like calculation of neutral oxygen vacancies was 0.8 eV off."}, "notes": ["Charges from +3 to −1 were calculated, in a supercell of 69 atoms whose images lie 9.4 Å apart. There, at one mean-value k-point, away from Γ, VASP relaxed 23 defect structures with PBEsol, and then, with r²SCAN, the best at each charge that the defect held. A relaxation stops, often at its first step in the second functional, once it is predicted to gain under 4 meV more in the first or 8 meV in the second, and that gain is counted. One that runs out of steps may have up to 50 meV left. The size correction (after Kumagai and Oba) uses a static permittivity of 14.0 to 17.0 by axis.", "The remaining notes are on the crystal's structure and ground state.", "In a wide-gap oxide of Ti, V, Nb, Ta, Mo or W, the gap in r²SCAN is typically 0 to 15% below the measured edge of absorption, by our tests."], "caution": "Some of these results are doubtful; see the notes after them.", "values": {"host_band_gap_eV": 5.59, "stable_charges": null, "transition_levels": [{"charges": "+2/+1", "above_valence_band_eV": 0.78, "below_conduction_band_eV": 4.81}, {"charges": "+1/0", "above_valence_band_eV": 1.08, "below_conduction_band_eV": 4.51}, {"charges": "0/-1", "above_valence_band_eV": 1.93, "below_conduction_band_eV": 3.66}], "formation_energy_with_fermi_level_at_valence_band_top_eV": {"+2": -0.41, "+1": 0.37, "0": 1.45, "-1": 3.38}, "formation_energy_with_fermi_level_in_mid_gap_eV": 0.58, "growth_for_these_energies": {"favours_the_defect": "most", "chemical_potentials_from_elements_at_0_K_eV": {"B": -5.09, "Si": -7.32}, "in_equilibrium_with": ["the phases into which the crystal would decompose, in its place", "O₂ gas at 1000 K and 1 bar", "solid Al₂O₃ from the Materials Project", "solid Ca₃Al₂Si₃O₁₂ from the Materials Project", "solid Ca₂B₂O₅ from the Materials Project"]}, "unpaired_electrons": {"+2": 1, "+1": 0, "0": 1, "-1": 0}, "capture_of_a_carrier": {"charge_before": 0, "captures": "electron", "zero_phonon_line_eV": 3.66, "relaxation_energy_eV": 1.68, "mean_phonon_energy_meV": 77, "huang_rhys_factor": null, "classical_barrier_to_nonradiative_capture_eV": null, "emission_peak_if_radiative_eV": 1.98, "emission_width_at_300_K_eV": 0.89}}, "structure": {"cell": {"a": 8.011, "c": 4.911}, "sites": [["Ca", "3e", 0.4232, 0, 0], ["Al", "3f", 0.7435, 0, 0.5], ["Nb", "1a", 0, 0, 0], ["Si", "2d", "1/3", "2/3", 0.4558], ["O", "2d", "1/3", "2/3", 0.7812], ["O", "6g", 0.0905, 0.2269, 0.7579], ["O", "6g", 0.155, 0.6835, 0.3197]], "relaxed_in": "r²SCAN", "starting_structure": "a calculated one from the Materials Cloud three-dimensional crystals database, as copied in the data set Massive Atomic Diversity"}, "ground_state": {"method": "r²SCAN", "program": "our DFT code", "energy_above_hull_meV_per_atom": 17, "magnetic_order": "none"}, "notes_on_the_results": {"notes": ["Aligned by the mean electrostatic potential, HSE06's valence-band top lies 0.77 eV below r²SCAN's, and its conduction-band bottom 0.39 eV above r²SCAN's, whose gap is 4.43 eV with the supercell's settings. Unless it is said below, a deep level stays put while those edges move, so its depth changes by that edge's shift.", "At a charge of −1, it has 4 O at 1.43 to 1.51 Å, where Si had 4 O at 1.60 to 1.64 Å. At a charge of 0, with one unpaired electron and 73% of the atoms' spin on one O, it has 4 O at 1.46 to 1.49 Å, where Si had 4 O at 1.60 to 1.64 Å. At a charge of +1, it has 3 O at 1.35 to 1.43 Å, where Si had 4 O at 1.60 to 1.64 Å (of which 1 O is now 2.10 Å away), and lies 0.5 Å off the site, and one O atom has moved 1.2 Å off its site, and two O have formed a bond of 1.49 Å. At a charge of +2, with one unpaired electron and 83% of the atoms' spin on two O, it has 3 O at 1.32 to 1.48 Å, where Si had 4 O at 1.60 to 1.64 Å (of which 1 O is now 2.21 Å away), and lies 0.6 Å off the site, and one O atom has moved 1.4 Å off its site, and two O have formed a bond of 1.35 Å. At a charge of +3, with two unpaired electrons and 86% of the atoms' spin on four O, it has 3 O at 1.32 to 1.50 Å, where Si had 4 O at 1.60 to 1.64 Å (of which 1 O is now 2.22 Å away), and lies 0.6 Å off the site, and one O atom has moved 1.4 Å off its site, and two O have formed a bond of 1.34 Å.", "These energies put the crystal 17 meV per atom above its competing phases of other formulas, which is within the functional's error, so it is taken as level with them, which narrows the chemical potentials' range or fixes them.", "Where a closed shell's last filled and first empty orbitals lay close in energy and were at least partly localised, our DFT code relaxed it in r²SCAN both without spin and as a triplet. For the charge of +3, where they lay 0.07 eV apart, the triplet was then relaxed in VASP too, and there it lies 0.48 eV lower than the closed shell, and so takes its place. No state with opposed spins and no net moment was sought.", "At a charge of 0 the defect can capture an electron from the conduction-band bottom, which frees 3.66 eV. The atoms then move, by 4.1 amu^½ Å in mass-weighted distance, and give 1.68 eV to phonons, so the emission peaks at 1.98 eV. Of that relaxation, 0.54 eV is the correction for the cell's size, mostly for the ions' polarisation beyond it. The motion and its forces are only those within the cell. By the forces that set off that motion, the phonons' mean energy is 77 meV. That makes the band 0.85 eV wide at half its height in the cold, and 0.89 eV at 300 K. The classical barrier to capture and the Huang–Rhys factor are too sensitive to the small forces that were left on the initial structure to be given. Any error in HSE06's gap passes into these energies. Stiff modes rule the phonons' mean energy, so a Huang–Rhys factor made from it would be a lower bound. The electron is taken from its band's edge, though by this method it first traps itself in this crystal, by 0.92 eV, which would lower the zero-phonon line by as much. In our tests in GaN, this method's emission peaks were 0.15 to 0.9 eV too low.", "This method gives each carrier all of its band edge's move from r²SCAN to HSE06, or none of it, though a carrier may really take a part. Carriers that several atoms near the defect share are given none, which may leave the calculated state too low at a charge of +3 and +2. So the energy at a charge of +3 turns on that, and isn't settled. That leaves the list of stable charges and the level (+3/+2) unsettled.", "At a charge of +3 the last hole lies on the host, is repelled by the defect, and is bound by less than the valence-band top moves from r²SCAN to HSE06, so that charge isn't counted. Whether a charge more positive than +2 is stable isn't known, since that turns on an energy that this method can't give.", "These numbers aren't settled, and are only for information. The charges that came out stable are +3, +2, +1, 0 and −1. With the Fermi level at the valence-band top, the formation energy came out at −0.90 eV at a charge of +3. Counted from the valence-band top, the runs put the level (+3/+2) at 0.49 eV.", "O₂ is taken as no richer than at 1000 K and 1 bar, and all else is at 0 K. With the Fermi level less than 0.21 eV above the valence-band top, or less than 2.21 eV below the conduction-band bottom, its energy is below zero, so it would form until it had pushed the Fermi level back.", "By this method, the last hole at a charge of +2 and +1 is bound hardly more deeply, if at all, than one that traps itself in the perfect crystal, which gains 1.19 eV with its self-interaction avoided. So it may belong or pass to the host, and those charges may not be stable. Each charge's spin was chosen at a k-point that splits degenerate levels, and in PBEsol unless another came close there or a triplet was run as above, so a higher one may be the true one. This B has no valence electron left to give once the defect's charge is −1, so at +1 the further holes are on the host's atoms. Only the nearest neighbours are listed, so longer bonds may be left out. In such a compound of Nb, HSE06's gap may be too wide as well as too narrow, and the levels' depths err with it. The edges' error also passes into the formation energies of charged states, and of those with a shallow or localised carrier."]}, "run_times": {"this_property": ["Our DFT code, r²SCAN single point (23 atoms, 36 k-points): 12 s on 4 vCPUs (AMD EPYC).", "Our DFT code, HSE06 single point with band energies (23 atoms, 36 k-points, bands at 5 k-points): 79 s on 16 vCPUs (AMD EPYC).", "Our DFT code, r²SCAN single point with band energies (23 atoms, 72 k-points, bands at 4 k-points): 16 s on 4 vCPUs (AMD EPYC).", "Our DFT code, r²SCAN DFPT Γ-point phonons, permittivity and Born charges with their ground state (23 atoms, 36 k-points, further k-points of its own for the field's response): 42 s on 16 vCPUs (AMD EPYC).", "pydefect, finite-size charge corrections, 28 runs: 2 to 4 s each on 4 vCPUs, summing to 70 s.", "Our DFT code, r²SCAN relaxation of a supercell's atoms, to compare its spins, 2 runs (69 atoms, 1 k-point): 62 s (3 steps) and 3.9 min (spin-polarised, 8 steps) on 4 vCPUs (Intel Xeon).", "Its runs, timed or not, include those on the perfect crystal, and any on an element, but not those behind its hull of competing phases."]}}